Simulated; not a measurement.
{"formula": "Sr(BH4)2", "space_group": "Pbcn", "property": "relaxed structure and formation energy", "method": {"name": "r²SCAN", "program": "dft", "known_error": "On compounds other than oxides and halides in our tests, it missed measured formation enthalpies by 0.06 eV per atom and volumes by 1.6% on average. Its competing phases and elements may have used any of our builds. Put on one zero, their energies agreed within 0.13 meV per atom in nine of ten, but about one magnetic run in fifty ended in another state."}, "notes": ["A learned potential took the relaxation's first steps, and DFT finished it. No distortion of lower symmetry was looked for, except any that an order of spins or orbitals brings, so the crystal may be unstable against one.", "The hull is built from a list of measured and predicted phases of these elements, in the same method. Most of those were relaxed by a learned potential and then loosely by DFT, which in a few left the potential's cell as it was.", "The formation energy leaves out zero-point energy, which matters with so much hydrogen.", "A label such as H1 counts that element's sites, in the structure's order.", "The formation energy is relative to fcc Sr (ferromagnetic in r²SCAN, unlike the real metal; the moments lower that metal by about 8 meV per Sr atom), α-rhombohedral B and H₂ molecules.", "The gap in r²SCAN is typically 20 to 30% too narrow, by our tests."], "structure": {"cell": {"a": 6.759, "b": 8.523, "c": 7.744}, "sites": [["Sr", "4c", 0, 0.1335, 0.25], ["B", "8d", 0.2105, 0.1529, 0.5765], ["H", "8d", 0.0358, 0.1166, 0.5823], ["H", "8d", 0.2068, 0.3934, 0.2072], ["H", "8d", 0.2079, 0.4044, 0.9513], ["H", "8d", 0.2095, 0.2956, 0.5654]], "relaxed_in": "r²SCAN", "before_relaxation": {"source": "a calculated one from the Materials Cloud three-dimensional crystals database, as copied in the data set Massive Atomic Diversity", "space_group": "Pbcn", "cell": {"a": 6.684, "b": 8.422, "c": 7.595}, "sites": [["Sr", "4c", 0, 0.1332, 0.25], ["B", "8d", 0.211, 0.1479, 0.5756], ["H", "8d", 0.0303, 0.1204, 0.5856], ["H", "8d", 0.2079, 0.3931, 0.2139], ["H", "8d", 0.2105, 0.4237, 0.9528], ["H", "8d", 0.2199, 0.2918, 0.5498]]}}, "values": {"formation_energy_eV_per_atom": -0.429, "energy_above_hull_meV_per_atom": 0, "cohesive_energy_eV_per_atom": 3.42, "band_gap_eV": 6.31, "gap_is_direct": false, "least_direct_gap_eV": 6.45, "density_g_per_cm3": 1.75, "volume_Å3_per_atom": 10.14, "magnetic_order": "none", "dimensions_of_bonding": 3, "is_polar": false, "nearest_neighbours_Å": {"B–H": 1.22, "Sr–H": 2.5}, "neighbours": {"Sr": "12 H at 2.50 to 2.87 Å", "B": "4 H at 1.22 Å", "H1": "1 B at 1.22 Å and 2 Sr at 2.51 and 2.59 Å", "H2": "1 B at 1.22 Å and 2 Sr at 2.64 and 2.87 Å", "H3": "1 B at 1.22 Å and 1 Sr at 2.54 Å", "H4": "1 B at 1.22 Å and 1 Sr at 2.50 Å"}, "shortest_distances_of_other_pairs_Å": {"Sr–B": 2.91}, "lowest_mixture_of_other_formulas": [{"formula": "SrB2H6", "space_group": "R3m", "share_of_atoms": 0.818, "formation_energy_eV_per_atom": -0.423, "structure_is_from": "OQMD"}, {"formula": "H2", "share_of_atoms": 0.182}], "energy_above_that_mixture_meV_per_atom": -83}, "notes_on_the_results": {"notes": ["Through its 12 H, Sr shares edges with 2 Sr and 6 B, and corners with 4 Sr. Through its 4 H, B shares edges with 3 Sr.", "Another structure of this formula, one built by analogy with a form of CaB₂H₈, in space group Fddd, lies 1 meV per atom above the crystal, which counts as a tie, and its volume is about 9% larger.", "No moments survive from a start with parallel spins.", "The band gap is indirect, from Γ to a point near k = (0, 0, 0.37). The least direct gap lies at a point near k = (0, 0, 0.17). Here k is in the reciprocal axes of the conventional cell."]}, "run_times": {"relaxation_and_ground_state": ["The learned potential PET-MAD, first guess at the structure, which DFT may not use (44 atoms): 19 s on 4 vCPUs (AMD EPYC).", "r²SCAN single point, 2 runs (44 atoms): 7 s (24 k-points, spin-polarised) and 10 s (96 k-points) on 16 vCPUs (AMD EPYC).", "r²SCAN relaxation (44 atoms, 24 k-points, 6 steps): 10 s on 16 vCPUs (AMD EPYC).", "r²SCAN single point with band energies, 4 runs (44 atoms, 24 k-points): from 6 s (bands at 7 k-points) to 10 s (bands at 57 k-points) on 16 vCPUs (AMD EPYC), summing to 30 s.", "Together these used 16 vCPU-minutes."]}}